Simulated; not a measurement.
{"formula": "Ti6CoRh", "space_group": "I4/mmm", "property": "electric field gradients and quadrupole couplings", "method": {"name": "r²SCAN", "program": "dft", "known_error": "In our tests on 74 crystals, none a known magnet or with a U, 83 quadrupole couplings lay typically 10% from the measured ones, but small ones can be far off, and in four salts with nearly degenerate d orbitals Fe's Mössbauer splittings were mostly 1.6 to 3 times too large."}, "notes": ["The gradients are for atoms at rest. Vzz is the tensor's principal value of largest size. A coupling is the size of eQVzz/h, for the isotope's tabulated quadrupole moment Q (Stone, IAEA, INDC(NDS)-0833, 2021). A site's number counts its element's sites in the structure's order.", "The gradients are those of the magnetic state, whose order, uneven filling of the orbitals or slight distortion can give a site a gradient or an asymmetry that the structure's symmetry forbids. Where it makes a site's atoms differ, the largest is given. An NQR line leaves out the hyperfine field of that order, which would split it.", "The remaining notes are on the crystal's structure and ground state.", "r²SCAN puts the magnetic metals Cr, Fe and Co too low in energy beside many of their compounds, so one that has been made can seem unstable, most of all where that element is among its competing phases.", "r²SCAN can give a metal moments that are too large, or that the real one lacks, and can choose the wrong order."], "caution": "Some of these results are doubtful; see the notes after them.", "values": {"sites": {"Ti1": {"Vzz_1e21_V_per_m2": 2.07, "asymmetry": 0.0, "isotope": "49Ti", "quadrupole_coupling_size_MHz": 12.4, "highest_NQR_line_MHz": 2.65}, "Ti2": {"Vzz_1e21_V_per_m2": 0.63, "asymmetry": 0.44, "isotope": "49Ti", "quadrupole_coupling_size_MHz": 3.77, "highest_NQR_line_MHz": 0.792}, "Co": {"Vzz_1e21_V_per_m2": -3.2, "asymmetry": 0.0, "Vzz_axis": "along c", "isotope": "59Co", "quadrupole_coupling_size_MHz": 32.5, "highest_NQR_line_MHz": 6.97}, "Rh": {"Vzz_1e21_V_per_m2": -1.23, "asymmetry": 0.0}}}, "structure": {"cell": {"a": 4.281, "c": 13.551}, "sites": [["Ti", "4e", 0, 0, 0.2486], ["Ti", "8g", 0, 0.5, 0.1134], ["Co", "2a", 0, 0, 0], ["Rh", "2b", 0, 0, 0.5]], "relaxed_in": "r²SCAN", "starting_structure": "a calculated one from the Alexandria database"}, "ground_state": {"method": "r²SCAN", "program": "dft", "energy_above_hull_meV_per_atom": 51, "magnetic_order": "antiferromagnetic"}, "notes_on_the_results": {"notes": ["By Löwdin's projections, Co's d orbitals hold 7.82 electrons, and dxy + dx²−y² − (dxz + dyz)/2 − dz² is −0.01, with z along the axis of Vzz. These counts move charge from anions to cations, so they compare only between sites with like neighbours, and to about 0.03 electron. A positive imbalance makes Vzz more positive, but uneven p orbitals, which aren't counted, often outweigh it.", "At Ti1, Ti2 and Rh, a coarser mesh of k-points may change the gradient by up to a quarter, or by 0.04 × 10²¹ V/m² where it is small."]}, "run_times": {"this_property": ["r²SCAN single point with electric field gradients, 2 runs (16 atoms, spin-polarised): 59 s (384 k-points) and 1.7 min (726 k-points) on 16 vCPUs (AMD EPYC).", "r²SCAN single point (16 atoms, 392 k-points, spin-polarised): 88 s on 16 vCPUs (AMD EPYC).", "Together these used 67 vCPU-minutes."]}}